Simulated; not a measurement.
{"formula": "MgAg6Ga8", "space_group": "R-3", "property": "orbital make-up of the electronic states", "method": {"name": "r²SCAN, with Löwdin's projections of the states", "program": "our DFT code", "known_error": "In our tests on 61 crystals, our DFT code and VASP agreed within 0.05 eV on a centre and 1 point on a share nine times in ten, but another choice of orbitals often changes a share by 10 to 60% of itself, and typically moves a centre by 0.1 eV, or by 0.3 for an early metal's d and 0.7 for a metal's p."}, "notes": ["Our DFT code projects the states on free atoms' orbitals, made orthogonal by Löwdin's method, and our own script averages over energy, so counts and shares are approximate.", "A shell's centre is the mean energy of the middle 80% of its filled states, over all its element's atoms, and its marks are the means around their 10% and 90% points. Its count includes its share of the bonds, so a formally empty shell has one too.", "Energies are from the Fermi level, and states are counted down to −12 eV, or −17 for Ga 4s and Ga 4p. A shell may have gaps between its marks, so its centre is a mean and needn't be a level. Weight in a distant band can pull a mark far out, and the centre too.", "Densities of states are of both spins, and are converged to about 5%, except beside narrow peaks and in dips. Those at the Fermi level are averaged over about 0.1 eV, so beside a steep edge they take in its tail.", "The rest of the states lies in shells that aren't named, such as most elements' outer s, or in no orbital, as between the atoms. Most metals' empty p shells aren't projected on, so their neighbours' counts and shares take in part of that weight."], "values": {"filled_shells": {"Ag 4d": {"electrons_per_atom": 9.8, "centre_eV": -5.29, "lower_mark_eV": -6.4, "upper_mark_eV": -4.1}, "Ga 4s": {"electrons_per_atom": 1.2, "centre_eV": -6.34, "lower_mark_eV": -10.2, "upper_mark_eV": -1.4}, "Ga 4p": {"electrons_per_atom": 2.3, "centre_eV": -3.94, "lower_mark_eV": -8.5, "upper_mark_eV": -0.7}}, "states_at_the_fermi_level_per_eV_per_atom": 0.29, "mean_states_per_eV_per_atom_in_ranges_from_the_fermi_level": {"−1.5 to 0 eV": 0.29, "−0.3 to 0 eV": 0.33, "0 to 0.3 eV": 0.3, "0 to 1.5 eV": 0.3}, "shares_at_the_fermi_level_percent": {"Ga 4p": 55, "Ga 4s": 18, "Ag 4d": 7, "the rest": 20}, "states_at_the_fermi_level_per_eV_per_atom_of_its_element": {"Ag 4d": 0.048, "Ga 4s": 0.096, "Ga 4p": 0.3}}, "structure": {"cell": {"a": 7.6, "c": 16.188}, "sites": [["Mg", "3a", 0, 0, 0], ["Ag", "18f", 0.0429, 0.2449, 0.6411], ["Ga", "6c", 0, 0, 0.2279], ["Ga", "18f", 0.0078, 0.33, 0.1397]], "relaxed_in": "r²SCAN", "starting_structure": "a calculated one from the Alexandria database"}, "ground_state": {"method": "r²SCAN", "program": "our DFT code", "energy_above_hull_meV_per_atom": 61, "magnetic_order": "none"}, "notes_on_the_results": {"notes": ["Within 1.5 eV of the Fermi level the density of states, per eV and atom and averaged over about 0.1 eV, is highest (0.35) at the lower end of that range. Within 1.5 eV of the Fermi level it is lowest (0.25) at −0.75 eV."]}, "run_times": {"this_property": ["Our DFT code, r²SCAN single point with density of states (15 atoms, 6×6×6 k-mesh, 11×11×11 k-mesh for the density of states): 94 s on 16 vCPUs (Intel Xeon)."]}}